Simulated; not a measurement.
{"formula": "Ag2ZnGeS4", "space_group": "I-4", "property": "point defect", "of": {"defect": "Al on Zn's site"}, "method": {"name": "DD-RSH-CAM supercell at one k-point, with the atoms held where r²SCAN left them after a search in PBEsol, and corrected for its size", "program": "VASP 6.6.1, with our DFT code for the band gap and the permittivities, and pydefect 0.10.1 for the correction", "known_error": "Seventeen donors' levels were 0.19 eV from measured ones on average, but the six deeper than 0.1 eV were 0.4 off and the worst 1.7."}, "notes": ["Charges from +1 to −1 were calculated, in a supercell of 48 atoms whose images lie 10.5 Å apart. There, at one mean-value k-point, away from Γ, VASP relaxed eleven defect structures with PBEsol, and then, with r²SCAN, the best at each charge that the defect held. A relaxation stops, often at its first step in the second functional, once it is predicted to gain under 4 meV more in the first or 8 meV in the second, and that gain is counted. One that runs out of steps may have up to 50 meV left. The size correction (after Kumagai and Oba) uses a static permittivity of 9.1 to 9.2 by axis.", "VASP then ran DD-RSH-CAM on four of the defect's structures and on the perfect cell, with the atoms held. Those are the states that were stable in r²SCAN or might become so, and the hybrid hasn't tested any other charge. The valence-band top is the perfect cell's highest level, moved by r²SCAN's step from its k-point to the true top, and the gap of 2.7 eV is DD-RSH-CAM's by our DFT code. DD-RSH-CAM's share of exact exchange falls from 100% at short range to 15% at long range, which is the inverse of the crystal's electronic permittivity, and is half way between at 0.4 Å.", "Only the nearest neighbours are listed, so longer bonds may be left out.", "A shallow level's depth isn't the hybrid's own, since the model takes its mass and permittivity from the study in r²SCAN.", "The remaining notes are on the crystal's structure and ground state.", "r²SCAN puts Cu's and Ag's filled d levels too high, so such a compound's gap is typically 0.6 to 1.1 eV too narrow, and can close."], "caution": "Some of these results are doubtful; see the notes after them.", "structure": {"cell": {"a": 5.743, "c": 10.414}, "sites": [["Ag", "2a", 0, 0, 0], ["Ag", "2c", 0, 0.5, 0.25], ["Zn", "2b", 0, 0, 0.5], ["Ge", "2d", 0, 0.5, 0.75], ["S", "8g", 0.2101, 0.2598, 0.6275]], "relaxed_in": "r²SCAN", "starting_structure": "a calculated one from the Materials Project"}, "values": {"host_band_gap_eV": 2.68, "stable_charges": [1, 0], "further_charges_may_be_stable": true, "transition_levels": [{"charges": "+1/0", "above_valence_band_eV": 2.65, "below_conduction_band_eV": 0.03, "kind": "shallow donor"}]}, "ground_state": {"method": "r²SCAN", "program": "our DFT code", "energy_above_hull_meV_per_atom": 0, "magnetic_order": "none"}, "notes_on_the_results": {"notes": ["As the Fermi level rises through the gap, the defect's charge goes from +1 to 0. (+1/0) is shallow: no deeper state of its electron was found, and a hydrogen-like model with a calculated band mass of 0.2 free-electron masses binds it by roughly 0.032 eV. No negative state was found to be stable in the gap (but no starting structure put a second electron into the first one's distortion).", "Counting from the valence-band top, the study from r²SCAN's energies, in HSE06's gap of 2.2 eV, has (+1/0) at 1.96 eV. That puts (+1/0) 0.19 eV below HSE06's conduction-band bottom. That study's energy at a charge of 0 isn't plain r²SCAN's, whose self-interaction tends to spread a carrier. The trapped electron's energy is taken from its orbital, as calculated in the same structure without that carrier. Not all of that study's levels are settled.", "At a charge of +1, it has 4 S at 2.27 Å, where Zn had 4 S at 2.33 Å.", "At a charge of −1, DD-RSH-CAM leaves a force of 0.8 eV/Å, net of any in the perfect cell, on an atom of a localised state that misses being stable by 0.24 eV, so that state might gain up to some tenths of an eV by relaxing."]}, "run_times": {"this_property": ["Our DFT code, r²SCAN DFPT permittivity and Born charges with their ground state (8 atoms, 128 k-points, further k-points of its own for the field's response): 32 s on 16 vCPUs (AMD EPYC).", "Our DFT code, RPA@r²SCAN dielectric matrix at one q-point with its ground state (8 atoms, 4 k-points, 717 empty bands, 150 eV screening cutoff): 10 s on 16 vCPUs (AMD EPYC).", "Our DFT code, DD-RSH-CAM single point (8 atoms, 5×5×5 k-mesh): 62 s on 16 vCPUs (AMD EPYC).", "Our DFT code, DD-RSH-CAM's screened stand-in single point with band energies (8 atoms, 5×5×5 k-mesh, bands at 2 k-points): 2.0 min on 16 vCPUs (AMD EPYC).", "Our DFT code, r²SCAN single point (8 atoms, 4×4×4 k-mesh): 9 s on 4 vCPUs (Intel Xeon Platinum 8375C).", "Our DFT code, HSE06 single point with band energies (8 atoms, 5×5×5 k-mesh, bands at 2 k-points): 73 s on 16 vCPUs (AMD EPYC).", "Our DFT code, r²SCAN single point with band energies (8 atoms, 5×5×5 k-mesh, bands at 4 k-points): 8 s on 4 vCPUs (AMD EPYC).", "Our DFT code, r²SCAN DFPT Γ-point phonons, permittivity and Born charges with their ground state (8 atoms, 128 k-points, further k-points of its own for the field's response): 2.9 min on 4 vCPUs (Intel Xeon Platinum 8375C).", "pydefect, finite-size charge corrections, 21 runs: 2 to 3 s each on 4 vCPUs, summing to 49 s.", "Its runs, timed or not, include those on the perfect crystal, and the semilocal search for the defect's structures."]}}